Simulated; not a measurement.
{"property": "hyperfine couplings of a paramagnetic defect, as ESR and ENDOR would see them", "host": "β-Si₃N₄", "formula": "Si3N4", "defect": "C on a site of N next to Ge on a site of Si", "symbol": "C_N–Ge_Si", "charge": 0, "spin_S": "1/2", "lies_on": "site 1 of N's 2 kinds (3 Si at a mean 1.73 Å in the crystal)", "method": "Every coupling is calculated by DFT, and not measured, in the plane-wave PAW program VASP 6.6.1 (a patched build), with the tensors as in Szász, Hornos, Marsman and Gali (Phys. Rev. B 88, 075202). Each is under its method's name: the screened hybrid HSE06; DD-PBE0, an unscreened hybrid with a share of 1/ε∞ = 0.248 of exact exchange (with ε∞ from r²SCAN in our DFT code); the meta-GGA r²SCAN; or the GGA PBEsol. With less exact exchange a trapped carrier tends to spread further. The cell has 168 sites, on r²SCAN's lattice from our DFT code, with the Γ point alone, a cutoff of 400 eV and the PAW files C, Ge_d_GW, N and Si_GW. The starting structure and the spin came from an earlier search over sites, shapes and spins, in r²SCAN and HSE06 in our DFT code. HSE06 relaxed it at that spin, aiming at forces under 0.05 eV/Å. Each method was then made self-consistent at that one structure and spin, from HSE06's orbitals. The contact term includes VASP's perturbative term for the core's polarisation at C and N, which VASP finds with a GGA's potential in every method. It leaves out the frozen core's polarisation at Ge and Si. The calculation is scalar-relativistic, with no spin–orbit coupling, and so has no g shift and no orbital term. It has no vibrations either. Nuclear spins, moments and abundances are from EasySpin's table, after Stone (IAEA INDC(NDS)-0658 and 0650).", "lab_check": "For nuclei other than transition-metal guests' own, the method passed its check against 73 measured couplings of 45 centres: HSE06's median error in a coupling's size was 7%, with 65 within 30%. DD-PBE0's was 7%, r²SCAN's 10% and PBEsol's 19%. HSE06's median error in 16 measured quadrupole couplings' sizes was 8%, and 58 of 71 centres had the point group of their source's model. Signs weren't checked, and many of the measured values were read from abstracts or from others' tables. Another 8 measured centres have no finished calculation.", "known_error": "In tests in HSE06 on a few centres, the largest coupling of the atom with the most spin changed by up to 7% in a cell twice as large (5 centres, in SiC, AlN, Si₃N₄ and HfO₂), by up to 3% with a higher cutoff and finer grids (9 centres), and by under 1% when relaxed further (10). In the first two of those tests, weaker couplings changed by up to 11% and 6%. All of those were at the Γ point. For five more centres in smaller cells of InGaZnO₄, In₂O₃ and ZnO, three of them at a mean-value point, the higher cutoff and finer grids changed none by over 4%. In narrower gaps the spin reaches further, and the errors are larger: for Se⁺ in Si, in PBEsol, 512 sites on a mesh changed the nearest Si's coupling by about 20%, and a weaker one by over a factor of two. Each PAW file was tested on a few small radicals or free ions, against all-electron X2C in PySCF in the same functional, with the coupling's operator by our own code. Each isotope below has VASP's error in a for the worst test with s-like spin, and for the worst with pure p or d spin, whose a comes from polarisation alone, where there was such a test. Those errors are percentages of the all-electron HSE06 value, and a positive one lies on the side away from zero. With p or d spin, much of r²SCAN's and PBEsol's difference from HSE06 in a is this error in the core's treatment, so b and the atoms' spins compare the functionals more fairly. The field gradients weren't tested in that way. Quadrupole couplings of B, Zn, Ga, Ge and In may be somewhat off. Searching 61 defects again, with three times the random moves, found a lower state at 7 of their 183 stable charges (4%).", "definitions": "Couplings are for H = S·A·I, with the state's whole spin S, and include the sign of the isotope's magnetic moment. The isotropic part a is the contact term. The axial part b is half of the dipolar principal value of largest size, so an axial tensor has a + 2b along its axis and a − b across it. At g = 2, 28.0 MHz splits a line by 1 mT. Vzz is the electric field gradient's principal value of largest size, and η is |Vxx − Vyy|/|Vzz|. In the methods other than HSE06, b and Vzz are from the principal values whose axes lie nearest to HSE06's. An atom's spin is the net spin, in electrons, of all the space that is nearer to it than to any other atom, so a vacancy's is shared among its neighbours. The parts by angular momentum are those within its PAW sphere, which misses much of a diffuse orbital and can take in some of a neighbour's. Places are in Å from the defect's middle. They and the axes are in the Cartesian frame of the primitive cell below. A small v is a vacancy.", "structure_in_HSE06": {"in_words": "One Ge lies on a 4-fold site of Si, with 3 N at 1.82 Å and 1 C at 1.86 Å. One C lies on a 3-fold site of N, with 2 Si at 1.80 Å and 1 Ge at 1.86 Å. Those two atoms are 1.86 Å apart.", "atoms_as_element_x_y_z_spin": ["Ge -0.74 0.56 0.00 0.01", "C 0.74 -0.56 0.00 0.74", "Si 2.37 0.21 0.00 0.02", "Si 0.48 -2.35 0.00 0.02", "N -0.78 1.55 1.53 0.01", "N -0.78 1.55 -1.53 0.01", "N -2.22 -0.51 0.00 0.00"]}, "spin_on_all_atoms_by_element": {"HSE06": {"C": 0.74, "Ge": 0.01, "N": 0.21, "Si": 0.04}, "DD-PBE0": {"C": 0.74, "Ge": 0.01, "N": 0.21, "Si": 0.04}, "r²SCAN": {"C": 0.74, "Ge": 0.01, "N": 0.23, "Si": 0.03}, "PBEsol": {"C": 0.67, "Ge": 0.01, "N": 0.27, "Si": 0.05}}, "isotopes": {"¹³C": {"I": "1/2", "γ/2π_MHz/T": 10.708, "natural_abundance_percent": 1.07, "tests_on_radicals": {"with s-like spin": {"all_electron_a_in_HSE06_MHz": 288, "VASP's_error_percent": {"HSE06": 1, "r²SCAN": 9, "PBEsol": 5}}, "with pure p spin": {"all_electron_a_in_HSE06_MHz": 83.2, "VASP's_error_percent": {"HSE06": 5, "r²SCAN": 40, "PBEsol": 19}}, "VASP's_error_in_b_in_HSE06_percent": 3}}, "⁷³Ge": {"I": "9/2", "γ/2π_MHz/T": -1.49, "Q_barn": -0.19, "natural_abundance_percent": 7.73, "tests_on_radicals": {"with s-like spin": {"all_electron_a_in_HSE06_MHz": -209, "VASP's_error_percent": {"HSE06": -3, "r²SCAN": -4, "PBEsol": 0}}, "with pure p spin": {"all_electron_a_in_HSE06_MHz": -60.2, "VASP's_error_percent": {"HSE06": -12, "r²SCAN": -18, "PBEsol": 1}}, "VASP's_error_in_b_in_HSE06_percent": -1}}, "²⁹Si": {"I": "1/2", "γ/2π_MHz/T": -8.465, "natural_abundance_percent": 4.6832, "tests_on_radicals": {"with s-like spin": {"all_electron_a_in_HSE06_MHz": -416, "VASP's_error_percent": {"HSE06": 1, "r²SCAN": -5, "PBEsol": 2}}, "with pure p spin": {"all_electron_a_in_HSE06_MHz": -145, "VASP's_error_percent": {"HSE06": 3, "r²SCAN": -15, "PBEsol": 8}}, "VASP's_error_in_b_in_HSE06_percent": -1}}, "¹⁴N": {"I": "1", "γ/2π_MHz/T": 3.078, "Q_barn": 0.02044, "natural_abundance_percent": 99.632, "tests_on_radicals": {"with s-like spin": {"all_electron_a_in_HSE06_MHz": 127, "VASP's_error_percent": {"HSE06": 2, "r²SCAN": 13, "PBEsol": 5}}, "with pure p spin": {"all_electron_a_in_HSE06_MHz": 26.2, "VASP's_error_percent": {"HSE06": 6, "r²SCAN": 67, "PBEsol": 22}}, "VASP's_error_in_b_in_HSE06_percent": 3}}}, "about_the_shells": "No symmetry was imposed on the runs. The approximate point group has those of the crystal's operations that keep the nearby atoms within 0.07 Å (0.2 Å in a flexible network, if its bonds match), and the main spins and their couplings within 15%, in HSE06 or on a mesh if one was run. Spins and tensors are averaged over it, since the supercell and its k-point often have less symmetry than the defect. Where they split like nuclei by more than that, the group found is too low. A shell is the nuclei of one element that lie about as far from the defect's middle and whose principal values match within about 5% of the largest, by symmetry or by chance. Its values are their mean, and its place, neighbours and axis are those of one of them. Only the defect's own atoms, those with the most spin and the most strongly coupled are given, and none that lies nearly as close to the defect's image in the next cell. The values are for one frozen structure, whose spin can be gathered on fewer atoms than ESR finds. A real centre that hops or tunnels between like distortions shows their average, and one on another of the host's sites may differ.", "approximate_point_group": "Cs", "shells": [{"nucleus": "¹³C", "count": 1, "role": "the defect's own and the one with the most spin in HSE06", "place_Å": "0.74 -0.56 0.00", "neighbours": "2 Si at 1.80 Å and 1 Ge at 1.86 Å", "spin_on_each_atom": {"HSE06": 0.743, "DD-PBE0": 0.743, "r²SCAN": 0.736, "PBEsol": 0.667}, "spin_in_its_sphere_in_HSE06": {"s": 0.022, "p": 0.375}, "isotropic_a_MHz": {"HSE06": 63.5, "DD-PBE0": 62.9, "r²SCAN": 116, "PBEsol": 49.4}, "core's_part_of_a_in_HSE06_MHz": -77.3, "axial_b_MHz": {"HSE06": 67.1, "DD-PBE0": 67.3, "r²SCAN": 68.3, "PBEsol": 60.5}, "principal_values_in_HSE06_MHz": [198, -4.01, -3.16], "axis_of_b_in_HSE06": "0.00 0.00 1.00"}, {"nucleus": "⁷³Ge", "count": 1, "role": "the defect's own", "place_Å": "-0.74 0.56 0.00", "from_the_nearest_atom_with_the_most_spin_Å": 1.86, "neighbours": "3 N at 1.82 Å and 1 C at 1.86 Å", "spin_on_each_atom": {"HSE06": 0.008, "DD-PBE0": 0.008, "r²SCAN": 0.005, "PBEsol": 0.01}, "spin_in_its_sphere_in_HSE06": {"s": -0.006, "p": -0.008, "d": 0.011}, "isotropic_a_MHz": {"HSE06": 21.7, "DD-PBE0": 21.7, "r²SCAN": 21.0, "PBEsol": 18.4}, "axial_b_MHz": {"HSE06": -0.72, "DD-PBE0": -0.72, "r²SCAN": -0.75, "PBEsol": -0.72}, "principal_values_in_HSE06_MHz": [23.1, 21.7, 20.3], "quadrupole_coupling_eQVzz/h_MHz": {"HSE06": 40.0, "DD-PBE0": 40.0, "r²SCAN": 40.2, "PBEsol": 39.6}, "η_in_HSE06": 0.29}, {"nucleus": "²⁹Si", "count": 2, "place_Å": "0.48 -2.35 0.00", "from_the_nearest_atom_with_the_most_spin_Å": 1.8, "neighbours": "3 N at 1.73 Å and 1 C at 1.80 Å", "spin_on_each_atom": {"HSE06": 0.018, "DD-PBE0": 0.018, "r²SCAN": 0.014, "PBEsol": 0.02}, "spin_in_its_sphere_in_HSE06": {"s": -0.004, "p": -0.005, "d": 0.011}, "isotropic_a_MHz": {"HSE06": 37.6, "DD-PBE0": 37.5, "r²SCAN": 38.2, "PBEsol": 29.7}, "axial_b_MHz": {"HSE06": -1.28, "DD-PBE0": -1.27, "r²SCAN": -1.31, "PBEsol": -1.25}, "principal_values_in_HSE06_MHz": [39.7, 38.0, 35.0], "axis_of_b_in_HSE06": "0.00 0.00 1.00"}, {"nucleus": "¹⁴N", "count": 2, "place_Å": "0.67 -0.51 -2.84", "from_the_nearest_atom_with_the_most_spin_Å": 2.84, "neighbours": "3 Si at 1.74 to 1.75 Å", "spin_on_each_atom": {"HSE06": 0.063, "DD-PBE0": 0.062, "r²SCAN": 0.066, "PBEsol": 0.078}, "spin_in_its_sphere_in_HSE06": {"s": 0.003, "p": 0.043}, "isotropic_a_MHz": {"HSE06": 7.53, "DD-PBE0": 7.49, "r²SCAN": 9.08, "PBEsol": 6.21}, "core's_part_of_a_in_HSE06_MHz": -3.31, "axial_b_MHz": {"HSE06": 3.52, "DD-PBE0": 3.5, "r²SCAN": 3.81, "PBEsol": 4.13}, "principal_values_in_HSE06_MHz": [14.6, 4.02, 4.01], "axis_of_b_in_HSE06": "0.01 0.00 1.00", "quadrupole_coupling_eQVzz/h_MHz": {"HSE06": -1.94, "DD-PBE0": -1.95, "r²SCAN": -1.89, "PBEsol": -1.66}, "η_in_HSE06": 0.01}, {"nucleus": "¹⁴N", "count": 2, "place_Å": "3.16 -0.25 1.47", "from_the_nearest_atom_with_the_most_spin_Å": 2.85, "neighbours": "3 Si at 1.73 Å", "spin_on_each_atom": {"HSE06": 0.014, "DD-PBE0": 0.014, "r²SCAN": 0.015, "PBEsol": 0.017}, "spin_in_its_sphere_in_HSE06": {"s": 0.001, "p": 0.01}, "isotropic_a_MHz": {"HSE06": 2.58, "DD-PBE0": 2.58, "r²SCAN": 2.76, "PBEsol": 2.16}, "core's_part_of_a_in_HSE06_MHz": -0.72, "axial_b_MHz": {"HSE06": 0.95, "DD-PBE0": 0.95, "r²SCAN": 1.01, "PBEsol": 1.02}, "principal_values_in_HSE06_MHz": [4.47, 1.65, 1.61], "axis_of_b_in_HSE06": "0.79 0.26 0.56", "quadrupole_coupling_eQVzz/h_MHz": {"HSE06": -2.28, "DD-PBE0": -2.28, "r²SCAN": -2.19, "PBEsol": -2.11}, "η_in_HSE06": 0.14}, {"nucleus": "¹⁴N", "count": 2, "place_Å": "-0.35 -2.79 1.46", "from_the_nearest_atom_with_the_most_spin_Å": 2.88, "neighbours": "3 Si at 1.73 Å", "spin_on_each_atom": {"HSE06": 0.012, "DD-PBE0": 0.012, "r²SCAN": 0.013, "PBEsol": 0.014}, "spin_in_its_sphere_in_HSE06": {"s": 0.001, "p": 0.008}, "isotropic_a_MHz": {"HSE06": 2.32, "DD-PBE0": 2.33, "r²SCAN": 2.45, "PBEsol": 1.95}, "core's_part_of_a_in_HSE06_MHz": -0.61, "axial_b_MHz": {"HSE06": 0.83, "DD-PBE0": 0.83, "r²SCAN": 0.88, "PBEsol": 0.88}, "principal_values_in_HSE06_MHz": [3.98, 1.51, 1.47], "axis_of_b_in_HSE06": "0.24 0.78 -0.57", "quadrupole_coupling_eQVzz/h_MHz": {"HSE06": -2.28, "DD-PBE0": -2.28, "r²SCAN": -2.2, "PBEsol": -2.11}, "η_in_HSE06": 0.11}, {"nucleus": "²⁹Si", "count": 2, "place_Å": "-0.73 0.54 -2.92", "from_the_nearest_atom_with_the_most_spin_Å": 3.45, "neighbours": "4 N at 1.72 to 1.75 Å", "spin_on_each_atom": {"HSE06": 0.0, "DD-PBE0": 0.0, "r²SCAN": 0.0, "PBEsol": 0.001}, "isotropic_a_MHz": {"HSE06": 2.48, "DD-PBE0": 2.46, "r²SCAN": 2.69, "PBEsol": 2.62}, "axial_b_MHz": {"HSE06": -0.47, "DD-PBE0": -0.47, "r²SCAN": -0.49, "PBEsol": -0.47}, "principal_values_in_HSE06_MHz": [2.97, 2.92, 1.53], "axis_of_b_in_HSE06": "0.47 -0.29 0.84"}, {"nucleus": "¹⁴N", "count": 2, "place_Å": "-0.78 1.55 1.53", "from_the_nearest_atom_with_the_most_spin_Å": 3.02, "neighbours": "2 Si at 1.72 Å and 1 Ge at 1.82 Å", "spin_on_each_atom": {"HSE06": 0.01, "DD-PBE0": 0.01, "r²SCAN": 0.01, "PBEsol": 0.011}, "spin_in_its_sphere_in_HSE06": {"s": 0.001, "p": 0.007}, "isotropic_a_MHz": {"HSE06": 1.45, "DD-PBE0": 1.46, "r²SCAN": 1.57, "PBEsol": 1.11}, "core's_part_of_a_in_HSE06_MHz": -0.53, "axial_b_MHz": {"HSE06": 0.69, "DD-PBE0": 0.69, "r²SCAN": 0.72, "PBEsol": 0.71}, "principal_values_in_HSE06_MHz": [2.83, 0.79, 0.73], "axis_of_b_in_HSE06": "-0.45 0.55 0.70", "quadrupole_coupling_eQVzz/h_MHz": {"HSE06": -2.73, "DD-PBE0": -2.74, "r²SCAN": -2.67, "PBEsol": -2.58}, "η_in_HSE06": 0.47}], "agreement_between_methods": {"about": "Each is against HSE06. The overlap is 1 − Σ|s − s′|/Σ(|s| + |s′|) over all atoms, and is 1 where their spins are the same. The counts and the mean are over the shells above that have a principal value of 5 MHz or more in HSE06, and the mean is of the changes' sizes, in the principal value whose axis lies nearest to that of HSE06's largest. DD-PBE0 has nearly HSE06's share of exact exchange in this host, so their agreement is little test.", "DD-PBE0": {"overlap_of_the_atoms'_spins": 1.0, "shells_with_the_same_sign_of_a": "4 of 4", "same_strongest_shell": true, "mean_change_in_the_largest_principal_value_percent": 0}, "r²SCAN": {"overlap_of_the_atoms'_spins": 0.98, "shells_with_the_same_sign_of_a": "4 of 4", "same_strongest_shell": true, "mean_change_in_the_largest_principal_value_percent": 12}, "PBEsol": {"overlap_of_the_atoms'_spins": 0.93, "shells_with_the_same_sign_of_a": "4 of 4", "same_strongest_shell": true, "mean_change_in_the_largest_principal_value_percent": 13}}, "host_crystal": {"space_group": "P6_3/m", "primitive_cell_Å": ["0.0000 0.0000 -2.9061", "3.8027 -6.5865 0.0000", "-7.6055 0.0000 0.0000"], "supercell_matrix": [[0, 2, 1], [0, 1, -1], [-4, -1, 0]], "nearest_image_Å": 13.2}, "run_times": ["a rough start in PBEsol or PBEsol+U, an HSE06 relaxation, and the couplings in HSE06 and then in the three other methods, in VASP (168 atoms): 4,122 s on 16 vCPUs (AMD EPYC)."]}